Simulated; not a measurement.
{"formula": "KEuPSe4", "space_group": "P2_1/m", "property": "relaxed structure and ground state", "method": {"name": "PBEsol", "program": "VASP 6.6.1", "in_general": "The crystal is relaxed with density functional theory in VASP, a plane-wave PAW code, using PBEsol, a GGA functional, with spin. DFT starts from a learned potential's guess (PET-MAD or PET-OMat) where that lies near the starting structure, and from the starting structure too where the guess goes far. A few collinear magnetic orders are tried wherever a moment survives, and the relaxation keeps the starting symmetry unless such an order lowers it. All this is at 0 K, for perfectly ordered crystals, without zero-point energy, spin–orbit coupling, a Hubbard U or long-range dispersion forces. VASP gives the energies, forces and stresses, and our own optimiser moves the atoms and the cell, with the stress corrected for the finite cutoff.", "caveats": ["The ground state's runs didn't search the filling of the open d or f shell, so a state of lower energy, perhaps with a gap, may have been missed."]}, "caution": "Some of these results are doubtful; see the notes after them.", "structure": {"cell": {"a": 6.685, "b": 6.816, "c": 9.107, "beta": 108.08}, "sites": [["K", "2e", 0.2425, 0.25, 0.4334], ["Eu", "2e", 0.2722, 0.25, 0.953], ["P", "2e", 0.6997, 0.25, 0.809], ["Se", "2e", 0.8815, 0.25, 0.0596], ["Se", "2e", 0.9042, 0.25, 0.6591], ["Se", "4f", 0.4855, 0.5095, 0.766]], "relaxed_in": "PBEsol", "starting_structure": "a measured one from the Crystallography Open Database", "before_relaxation": {"space_group": "P2_1/m", "cell": {"a": 6.847, "b": 6.952, "c": 9.044, "beta": 107.68}, "sites": [["K", "2e", 0.2265, 0.25, 0.4305], ["Eu", "2e", 0.2713, 0.25, 0.9525], ["P", "2e", 0.6985, 0.25, 0.8037], ["Se", "2e", 0.8702, 0.25, 0.0529], ["Se", "2e", 0.9007, 0.25, 0.655], ["Se", "4f", 0.4951, 0.5018, 0.7558]]}}, "values": {"volume_Å3_per_atom": 28.18, "density_g_per_cm3": 4.53, "formation_energy_eV_per_atom": -0.974, "band_gap_eV": 0.0, "magnetic_order": "ferromagnetic", "net_spin_moment_μB_per_formula_unit": 6.89, "largest_atomic_spin_moment_μB": 6.71}, "measured": ["Measured at 173 K: a = 6.847 Å, b = 6.952 Å, c = 9.044 Å and β = 107.68° (Aitken et al., Inorganic Chemistry, 2000; COD 4320829). The relaxed volume is 3.8% smaller. In the measured cell, the relaxed fractional coordinates put every atom within 0.14 Å of its measured place."], "notes_on_the_results": {"notes": ["Relaxed KEuPSe₄: space group P2_1/m, 14 atoms in the primitive cell, 28.18 Å³ per atom, 4.53 g/cm³", "Neighbours: K has 8 Se at 3.37 to 3.57 Å [1 more Se at 4.26 Å]. Eu has 8 Se (6 at 3.02 to 3.09 and 2 at 3.55 Å) [1 more Se at 3.88 Å]. P has 4 Se (1 at 2.21 and 3 at 2.23 Å). Se1 has 1 P at 2.23 Å, 3 Eu (1 at 3.06 and 2 at 3.55 Å) and 1 K at 3.51 Å. Se2 has 1 P at 2.21 Å, 1 Eu at 3.02 Å and 3 K (1 at 3.50 and 2 at 3.57 Å). Se3 has 1 P at 2.23 Å, 2 Eu at 3.05 and 3.09 Å and 2 K at 3.37 and 3.45 Å. The shortest Eu–P distance is 3.50 Å and K–P 3.81 Å.", "DFT ends in this structure both from the starting structure and from a learned potential's guess.", "Formation energy: −0.974 eV per atom, from bcc K (space group Im-3m), hcp Eu (space group P6_3/mmc, ferromagnetic in PBEsol; PBEsol puts this form 12 meV per atom lower than bcc Eu), black P (space group Cmce; measured enthalpies usually start from red P or else from white P, which lies higher) and trigonal Se (space group P3_121).", "Magnetism: undecided, since the lowest states are too close to rank with confidence. One has opposed spins and no net moment, and the results here are for another, which is ferromagnetic, with a net moment of 6.89 μB per formula unit (μ₀M = 0.407 T). The pairs that Se bridges at over 140° are Eu–Se–Eu at 6.68 Å (149°) and 6.82 Å (147°). The moments within atomic spheres, whose radii are about 0.4 of each atom's shortest bond and so grow with it, are Eu 6.71 μB.", "No state is clearly lower than this one, of those found from ten collinear starts. On the structure relaxed from parallel spins, rougher runs with fewer k-points give the states these energies in meV per Eu, by the share of Eu–Eu pairs that are opposed: none at 4.47 Å, all at 5.25 Å, all at 6.68 Å, none at 6.82 Å and none at 8.62 Å, −1.6; none at 4.47 Å, all at 5.25 Å, all at 6.68 Å, none at 6.82 Å and all at 8.62 Å, −1.4; half at 4.47 Å, half at 5.25 Å, none at 6.68 Å, all at 6.82 Å and half at 8.62 Å, −0.7; parallel, 0; half at 4.47 Å, half at 5.25 Å, all at 6.68 Å, all at 6.82 Å and half at 8.62 Å, +1.2. With the full k-points, and relaxed only where that promised a gain, the best other state lies 1.1 meV per Eu lower. That is within these runs' error, and here parallel spins are shown. The list leaves out further states, from +0.1 up.", "Band gap (PBEsol): none, as the valence and conduction bands overlap, by at least 0.28 eV. The density of states at the Fermi level, averaged over about 0.1 eV, is 0.57 per eV per atom. Its spin polarisation is 77%, in favour of the majority spin. But PBEsol puts europium's filled 4f states too high, which often closes a gap, and makes what is said of the two spins unreliable. The electrons here nearly fill whole bands, so the real crystal may well be a semiconductor."], "on_the_method": {"caveats": ["The density of states at the Fermi level, averaged over about 0.1 eV, is 0.57 per eV per atom. Its spin polarisation is 77%, in favour of the majority spin. But PBEsol puts europium's filled 4f states too high, which often closes a gap, and makes what is said of the two spins unreliable."]}}, "run_times": {"this_calculation": ["VASP, PBEsol single point, 9 runs (14 atoms, spin-polarised): from 48 s (12 k-points, light settings) to 23 min (72 k-points, light settings) on 16 vCPUs, summing to 49 min.", "VASP, PBEsol single point, 10 runs (28 atoms, spin-polarised): from 3.9 min (36 k-points, light settings) to 16 min (40 k-points, light settings) on 32 vCPUs, summing to 84 min.", "The learned potential PET-OMat, finite-difference Hessian to precondition DFT's relaxation, 2 runs (14 atoms): 9 s each on 4 vCPUs (Intel Xeon).", "VASP, PBEsol relaxation, 2 runs (14 atoms, spin-polarised): 20 min (24 k-points, 7 steps) and 26 min (54 k-points, 5 steps) on 16 vCPUs.", "VASP, PBEsol single point with band energies (14 atoms, 144 k-points, bands at 120 k-points, spin-polarised): 19 min on 16 vCPUs (AMD EPYC).", "Together these used 76 vCPU-hours."]}}